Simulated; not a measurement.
{"formula": "K2Ru(NO)(NO2)2Cl3", "space_group": "P2_1/m", "property": "band gap", "method": {"name": "HSE06, without phonons or spin–orbit coupling, but for the values that name the coupling", "program": "dft"}, "notes": ["If this gap lies between the filled and the empty d levels of Ru, excitations within that shell can absorb light far below it.", "HSE06's band edges were sought on its k-mesh, at points where the ground state's bands lie at or near their edges, and where its own levels pointed to a narrower gap. So a place that symmetry doesn't fix is usually taken from those bands, and is only rough.", "Coordinates of k are in the reciprocal axes of the conventional cell."], "values": {"band_gap_eV": 3.52, "gap_type": "indirect", "valence_top_at": "near k = (0.5, 0.42, 0)", "conduction_bottom_at": "zone-boundary point k = (0, 0, 0.5)", "least_direct_gap_eV": 3.6, "least_direct_gap_at": "near k = (0.5, 0.17, −0.5)", "band_gap_with_spin_orbit_eV": 3.51}, "structure": {"cell": {"a": 6.897, "b": 7.653, "c": 10.322, "beta": 102.59}, "sites": [["K", "2e", 0.1047, 0.25, 0.1308], ["K", "2e", 0.7152, 0.25, 0.469], ["Ru", "2e", 0.385, 0.25, 0.7642], ["N", "2e", 0.5014, 0.25, 0.9311], ["N", "4f", 0.1953, 0.0565, 0.803], ["Cl", "2e", 0.208, 0.25, 0.5441], ["Cl", "4f", 0.4, 0.5258, 0.294], ["O", "2e", 0.5629, 0.25, 0.0434], ["O", "4f", 0.1304, 0.5561, 0.7206], ["O", "4f", 0.1542, 0.0526, 0.9141]], "relaxed_in": "r²SCAN", "starting_structure": "a measured one from the Crystallography Open Database"}, "ground_state": {"method": "r²SCAN", "program": "dft", "energy_above_hull_meV_per_atom": 37, "band_gap_eV": 2.44, "magnetic_order": "none"}, "notes_on_the_results": {"notes": ["The gap with spin–orbit coupling is HSE06's, less the 0.01 eV that the coupling takes from the gap in r²SCAN on this structure.", "The remaining notes are on the crystal's structure and ground state.", "The crystal's relaxation began in space group P-1 with 28 atoms in the primitive cell, and ended within 0.03 Å of the higher symmetry of space group P2_1/m."], "on_the_method": {"known_error": "In our tests on 13 compounds of Ru, Rh or Os without moments, to which it gave under 2.3 eV, HSE06's gap was always wider than the measured one, by 0.35 eV on average."}}, "run_times": {"this_property": ["HSE06 single point with band energies (28 atoms, 18 k-points, bands at 8 k-points): 39 s on 32 vCPUs (AMD EPYC).", "r²SCAN+SOC single point with band energies (28 atoms, 18 k-points, with a search for the band edges over many further k-points): 30 s on 16 vCPUs (AMD EPYC).", "Together these used 29 vCPU-minutes.", "Of these, the runs added for a study of the band edges with spin–orbit coupling (methods run: r²SCAN+SOC) used 8.0 vCPU-minutes.", "A calculation may also rest on runs that weren't added for it."]}}